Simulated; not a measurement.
{"formula": "Pb", "space_group": "Fm-3m", "property": "sound speeds, the Debye temperature, and rough estimates of the thermal conductivity", "method": {"name": "Christoffel's equation for sound, starting from the crystal as relaxed in MS2", "program": "VASP 6.6.1", "run_in": "MS2", "by_quantity": ["Debye temperature, longitudinal speed of sound, transverse speed of sound: MS2, from the elastic constants"], "in_general": "The elastic constants, from strained cells in the ground state's own method, give the speeds and the Debye temperature. Cahill's model gives the conductivity of a glass, and Slack's formula a rough one for the crystal, with no scattering calculated and the anharmonicity guessed from Poisson's ratio. In our test on 51 measured crystals, with r²SCAN's elastic constants, Slack's was typically off by a factor of 2.6, either way. The ground state's own program gives the stresses. Our own scripts fit the elastic constants to them, and apply the published formulas."}, "values": {"longitudinal_sound_speed_of_a_polycrystal_in_km/s": 2.41, "shear_sound_speed_of_a_polycrystal_in_km/s": 1.06, "Debye_mean_of_the_sound_speeds_in_km/s": 1.18, "highest_sound_speed_in_any_direction_in_km/s": 2.58, "lowest_sound_speed_in_any_direction_in_km/s": 0.75, "acoustic_impedance_of_a_polycrystal_in_MRayl": 27.9, "Debye_temperature_from_the_elastic_constants_in_K": 113, "least_lattice_thermal_conductivity_at_300_K_by_Cahill's_model_in_W/(m_K)": 0.26, "lattice_thermal_conductivity_at_300_K_by_Slack's_formula_in_W/(m_K)": null}, "structure": {"cell": {"a": 4.914}, "sites": [["Pb", "4a", 0, 0, 0]], "relaxed_in": "MS2", "starting_structure": "a measured one from the Crystallography Open Database"}, "notes_on_the_results": {"notes": ["Sound, from the elastic constants by VASP's MS2: in a polycrystal 2.41 km/s lengthwise and 1.06 in shear, from a bulk modulus of 49.9 GPa, a shear modulus of 13.0 GPa and a density of 11.60 g/cm³. Its acoustic impedance is 27.9 MRayl.", "The three waves' speeds in km/s are 2.25, 1.33 and 1.33 along a. Over all directions they range from 0.75 to 2.58.", "Debye temperature: 113 K, from a mean speed of 1.18 km/s, which is over the single crystal's directions and weights the slowest waves most.", "Cahill's model gives 0.26 W/(m K) at 300 K for the conductivity that its lattice would have as a glass, which is roughly the least that it could have.", "In MS2 it is a metal, whose electrons carry and scatter heat, so Slack's estimate is left out."]}, "run_times": {"this_calculation": ["The learned potential PET-OMat, finite-difference Hessian to precondition DFT's relaxation, 2 runs (1 atom): 1 s each on 4 vCPUs (AMD EPYC).", "VASP, MS2 relaxation in a fixed cell for the elastic constants, 2 runs (1 atom, 24×24×24 k-mesh, 1 step): 2.3 to 2.6 min each on 16 vCPUs (AMD EPYC).", "Together these used 78 vCPU-minutes."]}}